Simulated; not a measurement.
{"formula": "Tb3Cu3Sb4", "space_group": "I-43d", "property": "relaxed structure and formation energy", "method": {"name": "r²SCAN", "program": "our DFT code", "known_error": "On compounds of trivalent lanthanides with 4f in the core in our tests, it missed measured volumes by 1.5% and five formation enthalpies by 0.1 eV per atom on average. Its competing phases and elements may have used one too. Put on one zero, their energies agreed within 0.13 meV per atom in nine of ten, but about one magnetic run in fifty ended in another state."}, "notes": ["A learned potential took the relaxation's first steps, and DFT finished it. No distortion of lower symmetry was looked for, except any that an order of spins or orbitals brings, so the crystal may be unstable against one.", "The values with spin–orbit coupling rest on a further run, with no atom moved. All the others leave it out.", "The hull is built from a list of measured and predicted phases of these elements, in the same method. Most of those were relaxed by a learned potential and then loosely by DFT, which in a few left the potential's cell as it was.", "Our list of phases has no other structure of this formula, so none was compared.", "Tb is calculated as trivalent, with its 4f electrons held in the core, so their moment and levels are left out. Its PAW file is pslibrary's, regenerated with an added f projector that was set by agreement with VASP.", "Holding 4f in the core leaves false steps in formation energy from one lanthanide to the next. The energy above the hull mostly cancels these steps. A frozen 4f shell overstates the lanthanides' contraction. In our r²SCAN tests against measured cells, insulators' volumes were typically 2% too large with Pr or Nd and 1 to 2% too small with Dy to Tm, against 0.5% too large with Y, La or Lu.", "With spin–orbit coupling a gap in r²SCAN is usually too narrow, so it needn't be nearer the real one than the gap without.", "Its values with spin–orbit coupling are our DFT code's without it, plus the changes that VASP finds in r²SCAN, since our DFT code can't add it with our PAW files that hold 4f electrons in the core."], "caution": "Some of these results are doubtful; see the notes after them.", "values": {"formation_energy_eV_per_atom": -0.856, "energy_above_hull_meV_per_atom": 0, "band_gap_eV": 0.41, "gap_is_direct": false, "least_direct_gap_eV": 0.46, "density_g_per_cm3": 8.77, "volume_Å3_per_atom": 21.87, "magnetic_order_without_4f_moments": "none", "formation_energy_with_spin_orbit_eV_per_atom": -0.851, "band_gap_with_spin_orbit_eV": 0.31, "least_direct_gap_with_spin_orbit_eV": 0.39, "dimensions_of_bonding": 3, "is_polar": false, "nearest_neighbours_Å": {"Cu–Sb": 2.65, "Tb–Cu": 2.93}, "neighbours": {"Tb": "4 Cu at 2.93 Å and 8 Sb (4 at 3.26 and 4 at 3.36 Å)", "Cu": "4 Sb at 2.65 Å and 4 Tb at 2.93 Å", "Sb": "3 Cu at 2.65 Å and 6 Tb (3 at 3.26 and 3 at 3.36 Å)"}, "shortest_distances_of_other_pairs_Å": {"Sb–Sb": 3.61}, "lowest_mixture_of_other_formulas": [{"formula": "TbSb", "space_group": "Fm-3m", "share_of_atoms": 0.4, "formation_energy_eV_per_atom": -1.407, "structure_is_from": "the Materials Project"}, {"formula": "TbCuSb2", "space_group": "P4/nmm", "share_of_atoms": 0.4, "formation_energy_eV_per_atom": -0.721, "structure_is_from": "the Materials Project"}, {"formula": "Cu", "share_of_atoms": 0.2}], "energy_above_that_mixture_meV_per_atom": -5}, "structure": {"cell": {"a": 9.564}, "sites": [["Tb", "12a", 0.375, 0, 0.25], ["Cu", "12b", 0.875, 0, 0.25], ["Sb", "16c", 0.0787, 0.0787, 0.0787]], "relaxed_in": "r²SCAN", "before_relaxation": {"source": "a calculated one from the Materials Project", "space_group": "I-43d", "cell": {"a": 9.564}, "sites": [["Tb", "12a", 0.375, 0, 0.25], ["Cu", "12b", 0.875, 0, 0.25], ["Sb", "16c", 0.079, 0.079, 0.079]]}}, "notes_on_the_results": {"notes": ["With a gap as narrow as this crystal's, r²SCAN can put the wrong valley lowest, as it does in Ge.", "The formation energy is relative to hcp Tb (taken without spin, though weak 5d moments would lower it by about 20 meV per atom), fcc Cu and rhombohedral Sb.", "The relaxed crystal is itself among the listed phases, one from the Materials Project, and the Materials Project or the COD lists a sample in its space group.", "No moments survive from a start with parallel spins.", "The band gap is indirect, from a point near k = (0.24, 0.05, 0) to Γ. At their nearest, the two edges' k-points lie 0.16 Å⁻¹ apart. The least direct gap lies at Γ. Here k is in the reciprocal axes of the conventional cell.", "In VASP's r²SCAN, the gap with spin–orbit coupling is 0.32 eV, against 0.42 eV without it. Its band edges weren't searched for again with spin–orbit coupling, so its gap with that may be too wide.", "Without spin–orbit coupling, a narrow gap in r²SCAN of a compound of Sb, Te, Hg or Tl can be too wide as well as too narrow."]}, "run_times": {"relaxation_and_ground_state": ["The learned potential PET-OMat, first guess at the structure, which DFT may not use (20 atoms): 8 s on 4 vCPUs (AMD EPYC).", "Our DFT code, r²SCAN single point, 3 runs (20 atoms): from 27 s (3×3×3 k-mesh, spin-polarised) to 38 s (128 k-points) on 4 vCPUs (AMD EPYC), summing to 1.7 min.", "Our DFT code, r²SCAN relaxation (20 atoms, 4×4×4 k-mesh, 5 steps): 16 s on 16 vCPUs (AMD EPYC).", "Our DFT code, r²SCAN single point with band energies (20 atoms, 4×4×4 k-mesh, bands at 33 k-points): 22 s on 16 vCPUs (AMD EPYC).", "Our DFT code, r²SCAN single point with band energies (20 atoms, 4×4×4 k-mesh, bands at 9 k-points): 43 s on 4 vCPUs (AMD EPYC)."]}}